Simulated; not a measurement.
{"series": "Knocking atoms off bare Al(110), then modified (added Cl: 1 in the cell, or 1.1 per nm²), along the normal", "what_changes": "the kicked atoms", "about": "These values are gathered from the members' own records, and the series may have further members that aren't given here. A pair of members is compared in the methods that have both. The methods disagree on it if two put it in opposite orders, each by more than any stated margin, and it's otherwise too close to tell if one is within that margin. Signs are counted likewise. A percentage is null where the mean size is within the margin. Agreement between methods doesn't show that they're right.", "quantities": [{"quantity": "the least kick that takes it off, in eV", "methods_and_checks": ["Molecular dynamics in r²SCAN in VASP, on few k-points, with each threshold found to within 3%. Where surfaces are compared, each has one site, chosen for its few bonds to the host, and beside a foreign atom if any is. It needn't be the easiest site. A group's atoms all get the same velocity, and the threshold for a recoil of just one of them could be quite different. A sample was searched again in other functionals. Three thresholds in r²SCAN were checked against electron-beam damage. A threshold's largest part is the energy to free an atom, which was checked by 24 elements' cohesive energies, without zero-point or spin–orbit terms. In r²SCAN those are a mean of 0.36 eV (6%) off, and the differences between elements 0.51 eV (25%), of which 94% have the right sign. The three thresholds meet the marks that were set beforehand, but those differences miss theirs, of 20%, so a comparison between elemental solids is rough."], "members": [{"member": "AlCl from atom 60, with 7 bonds to Al", "r²SCAN": 2.65}, {"member": "Cl from atom 64, with 1 bond to Al", "note": "Its own record lists doubts.", "r²SCAN": 4.84}]}, {"quantity": "the frozen removal energy, in eV", "methods_and_checks": ["In VASP, on few k-points. The energy to take the kicked atoms far away with every atom frozen, theirs and the slab's, as single points on the r²SCAN structure. The slab and the free atoms are each neutral, and each the lowest that a few starting spins led to. The other methods start from r²SCAN's electronic states, and only rVV10 has long-range dispersion. Nothing relaxes, so it's more than a desorption energy. It can't be measured."], "members": [{"member": "AlCl from atom 60, with 7 bonds to Al", "r²SCAN": 2.42, "r²SCAN+rVV10": 2.64, "PBEsol": 2.49, "RPBE": 1.8}, {"member": "Cl from atom 64, with 1 bond to Al", "note": "Its own record lists doubts.", "r²SCAN": 3.83, "r²SCAN+rVV10": 3.91, "PBEsol": 3.97, "RPBE": 3.54}], "agreement": {"margin": 0.1, "all methods": {"on_each_member's_sign": {"agree": 2, "disagree": 0}, "on_each_pair's_order": {"agree": 1, "disagree": 0}}, "r²SCAN+rVV10 against r²SCAN": {"on_each_member's_sign": {"agree": 2, "disagree": 0}, "on_each_pair's_order": {"agree": 1, "disagree": 0}, "mean_difference": 0.15, "mean_absolute_difference_as_percent_of_the_mean_size": 4.8, "mean_absolute_difference_in_changes_between_members_as_percent_of_their_mean_size": 9.9}, "PBEsol against r²SCAN": {"on_each_member's_sign": {"agree": 2, "disagree": 0}, "on_each_pair's_order": {"agree": 1, "disagree": 0}, "mean_difference": 0.105, "mean_absolute_difference_as_percent_of_the_mean_size": 3.4, "mean_absolute_difference_in_changes_between_members_as_percent_of_their_mean_size": 5.0}, "RPBE against r²SCAN": {"on_each_member's_sign": {"agree": 2, "disagree": 0}, "on_each_pair's_order": {"agree": 1, "disagree": 0}, "mean_difference": -0.455, "mean_absolute_difference_as_percent_of_the_mean_size": 14.6, "mean_absolute_difference_in_changes_between_members_as_percent_of_their_mean_size": 23.4}}}]}